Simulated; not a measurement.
{"material": "amorphous SiO₂/largely crystalline HfO₂ with an oxide layer of 75% B and 25% Zr", "family": "dipole layers between amorphous silica and largely crystalline hafnia", "design": {"dopant": "B", "codopant": "Zr", "share": 25}, "added_cations_1e14_per_cm2": {"B": 5.44, "Zr": 1.81}, "method": "Learned potentials made this structure. NEP89 quenched the two films, and PET-MAD relaxed them, and then, with every mass set to 25 u, melted the middle of the stack at 5000 K, held it at 3200 K for 4.5 ps, cooled it to 1400 K in 9 ps and then to 100 K, and relaxed it. r²SCAN at 500 eV (PAW, Γ point, dipole correction) then relaxed it for up to 12 steps, towards 0.12 eV/Å. Atoms tagged 0 stayed where the potentials put them, and those tagged 2 moved as one body. The undoped stacks' and crystalline oxides' values were calculated beforehand in the DFT code, with the same PAW files. A threshold shift is the vacuum step of a blank, which is the same stack with a layer of HfO₂, less this stack's.", "check_against_measurements": "This method missed its check: for six elements, differences between mean shifts were 0.32 V off, where 0.25 was allowed and predicting no change gives 0.44. That supports a large change's direction, and not its size. The other quantities are unchecked. No measured shift was compared for B. No measured shift was compared for Zr.", "limits": "There is no silicon channel, gate metal or fixed charge, and the layer was put at the interface by hand. The potentials have no explicit long-range electrostatics. PET-MAD's energies favour large dipoles more than r²SCAN's do, so it probably exaggerates differences between layers. The slab's free faces can set its gap. The melt's height is fixed by an assumed volume for each oxide, which the added thickness mostly repeats.", "note": "This is one small glass. Its step scatters from glass to glass by 0.6 to 1.2 V, depending on the layer, so only the mean of many is a prediction. A state's shares are as the DFT code divides it among the atoms, and another division would give other shares.", "zero_of_the_shifts": "The blank only adds HfO₂ to HfO₂, which should shift nothing, yet its vacuum step lies 0.26 ± 0.05 V from that of the stack with no layer, for an unknown cause. So the zero of these shifts is unsure by about that much, and those from the blank were mostly more negative than the measured ones. This layer's mean shift is negative from the blank and positive from the stack with no layer, so the calculation doesn't show which way it moves a threshold.", "threshold_shift_of_all_cells_V": {"mean": -0.006, "standard_error": 0.083, "cells": 126, "mean_from_the_stack_with_no_layer": 0.252}, "r2SCAN": {"vacuum_step_hafnia_less_silica_eV": -2.785, "slab_gap_eV": 3.902, "highest_filled_state_shares": {"O": 0.96, "Si": 0.04, "Hf": 0.0, "B": 0.0, "Zr": 0.0}, "lowest_empty_state_shares": {"O": 0.4, "Si": 0.0, "Hf": 0.58, "B": 0.0, "Zr": 0.01}, "threshold_shift_V": 0.928, "largest_force_left_eV_per_angstrom": 0.092, "dopants": {"B": {"effective_coordination_number": 3.13, "oxygen_bond_angstrom": 1.392, "share_of_its_oxygens_on_Si": 0.33, "share_of_its_oxygens_on_Hf": 0.44}, "Zr": {"effective_coordination_number": 4.59, "oxygen_bond_angstrom": 2.044, "share_of_its_oxygens_on_Si": 0.0, "share_of_its_oxygens_on_Hf": 0.7}}, "Si_O_Si_bridges": 44, "oxygens_on_one_Si": 8, "O_O_bonds": 0}, "structure_from_the_learned_potentials": {"cell_angstrom": [10.5, 10.5, 29.0], "elements": "O O Si O Si O O O O O Si Si O O O O O O O Si O O Si O O O O O Si O O O O Si O Si O Si O O Si O O O Si O O O Si O Si Si Si Si Si O O O O O O O O O Si Si Si Si O Si O Si Hf O O O Hf Hf O O O O O O Hf Hf O O O O O O O O O O O O O O O Hf Hf O O Hf Hf O O Hf Hf O O O Hf O O Hf Hf Hf O Hf O O O O O Hf O O Hf Hf O Hf O O O O Hf Hf O O Hf Hf B O O O O O Zr O O B O B B O O O B B Zr O O", "tags": "000100110111100000111011001101010000010101100100101111111100111110000000112212212121222121111221222222112111122221221122112121122211211112121112111111111111111111111", "positions_angstrom": [[3.497, 2.172, 6.346], [4.709, 10.22, 8.673], [0.591, 2.062, 8.707], [7.492, 2.652, 9.352], [2.102, 1.363, 6.356], [1.678, 7.81, 5.248], [0.741, 1.803, 10.318], [3.214, 3.834, 12.155], [9.574, 1.588, 8.364], [8.799, 0.894, 10.676], [6.743, 3.99, 9.816], [10.31, 4.985, 11.569], [5.373, 3.669, 10.656], [1.025, 2.388, 5.69], [9.637, 4.157, 6.438], [4.038, 8.484, 5.9], [7.383, 0.137, 8.315], [5.687, 0.768, 6.506], [3.499, 9.683, 12.374], [4.447, 4.655, 11.535], [10.478, 5.823, 10.155], [10.448, 8.305, 8.981], [4.71, 1.028, 9.677], [7.472, 5.004, 10.834], [1.365, 6.654, 7.628], [8.922, 6.267, 8.059], [8.383, 7.405, 10.41], [2.364, 7.842, 9.893], [2.509, 8.99, 6.006], [7.938, 5.286, 20.09], [2.26, 10.498, 5.48], [3.38, 1.121, 10.589], [4.19, 7.248, 8.276], [8.236, 1.189, 9.183], [9.948, 6.637, 5.713], [6.011, 10.142, 7.647], [7.526, 5.428, 6.019], [3.899, 7.307, 9.873], [5.747, 3.474, 6.42], [4.742, 7.538, 13.275], [4.978, 2.168, 6.96], [9.283, 5.917, 12.414], [9.702, 3.507, 11.262], [4.911, 2.234, 8.603], [9.001, 5.64, 6.567], [6.132, 9.778, 12.634], [5.216, 6.1, 6.38], [1.629, 1.094, 7.904], [9.943, 1.891, 11.33], [0.963, 3.523, 8.067], [4.864, 8.82, 12.279], [9.564, 6.957, 9.381], [6.133, 0.885, 12.339], [3.348, 0.796, 12.186], [7.969, 6.344, 11.587], [3.948, 5.838, 10.54], [4.909, 8.241, 10.738], [1.998, 1.144, 13.002], [6.573, 4.87, 8.473], [2.074, 9.091, 7.558], [7.3, 1.714, 13.061], [5.991, 0.934, 10.694], [9.876, 1.446, 12.891], [4.689, 1.455, 12.855], [8.697, 2.066, 13.868], [6.244, 4.941, 6.866], [4.938, 7.596, 6.908], [1.471, 7.997, 8.554], [6.199, 8.6, 7.18], [1.042, 6.544, 6.029], [1.518, 5.007, 5.745], [0.704, 3.779, 6.465], [10.011, 9.194, 19.685], [4.553, 2.664, 19.864], [6.326, 6.561, 21.937], [9.826, 4.038, 21.747], [6.296, 3.702, 19.688], [8.076, 5.446, 22.229], [8.072, 9.325, 23.683], [0.803, 7.55, 16.421], [6.326, 4.036, 21.745], [8.103, 2.67, 20.059], [2.826, 6.56, 21.939], [8.17, 10.345, 20.147], [4.576, 5.446, 22.229], [1.074, 0.198, 22.215], [8.079, 6.886, 23.749], [3.914, 9.684, 15.44], [9.825, 1.317, 21.929], [4.702, 7.972, 19.609], [8.537, 7.767, 19.784], [9.141, 3.632, 14.059], [6.444, 10.204, 18.33], [4.573, 9.326, 23.687], [4.576, 6.885, 23.752], [1.103, 5.171, 19.955], [6.323, 9.289, 21.734], [4.574, 4.072, 23.698], [9.826, 6.563, 21.927], [4.574, 1.63, 23.744], [9.826, 9.292, 21.732], [6.327, 8.035, 23.32], [4.72, 6.358, 18.244], [2.326, 10.179, 17.823], [2.826, 9.286, 21.733], [9.263, 3.636, 16.034], [9.749, 4.03, 19.598], [0.786, 2.187, 16.371], [1.283, 10.212, 14.855], [1.075, 5.446, 22.228], [9.826, 8.034, 23.314], [1.076, 4.072, 23.7], [1.075, 1.629, 23.746], [6.438, 2.234, 18.233], [2.826, 8.035, 23.32], [2.825, 1.313, 21.928], [1.001, 7.9, 19.37], [4.759, 1.173, 18.368], [9.826, 2.779, 23.327], [6.325, 2.778, 23.325], [2.872, 4.979, 17.852], [0.961, 1.304, 18.177], [8.074, 4.072, 23.702], [1.151, 4.89, 12.438], [2.824, 4.036, 21.744], [4.515, 5.215, 20.033], [5.923, 4.626, 17.96], [4.574, 0.197, 22.213], [1.071, 6.885, 23.749], [6.325, 1.313, 21.931], [8.079, 1.185, 18.597], [2.81, 3.79, 19.598], [8.075, 1.63, 23.748], [2.859, 9.001, 19.524], [1.147, 10.437, 20.089], [0.956, 2.709, 19.619], [9.815, 0.02, 18.135], [1.074, 9.324, 23.686], [1.081, 6.327, 17.923], [8.075, 0.2, 22.214], [0.55, 4.694, 16.682], [9.4, 2.731, 17.99], [6.598, 8.74, 19.648], [2.825, 2.779, 23.323], [3.989, 0.537, 15.621], [6.849, 6.919, 18.632], [8.619, 1.728, 15.466], [3.024, 7.587, 17.806], [9.418, 5.887, 18.473], [5.264, 5.27, 12.799], [2.214, 3.516, 16.216], [2.897, 2.33, 17.983], [4.882, 1.151, 16.395], [2.221, 4.275, 13.004], [6.904, 6.975, 12.613], [6.424, 5.164, 16.741], [1.982, 0.727, 14.323], [2.959, 1.382, 15.128], [5.551, 6.138, 16.352], [7.608, 4.7, 16.28], [5.65, 6.56, 12.962], [8.206, 6.465, 19.168], [2.176, 8.966, 16.174], [2.329, 4.128, 14.355], [4.249, 10.482, 19.956]]}, "structure_after_r2SCAN": {"cell_angstrom": [10.5, 10.5, 29.0], "elements": "O O Si O Si O O O O O Si Si O O O O O O O Si O O Si O O O O O Si O O O O Si O Si O Si O O Si O O O Si O O O Si O Si Si Si Si Si O O O O O O O O O Si Si Si Si O Si O Si Hf O O O Hf Hf O O O O O O Hf Hf O O O O O O O O O O O O O O O Hf Hf O O Hf Hf O O Hf Hf O O O Hf O O Hf Hf Hf O Hf O O O O O Hf O O Hf Hf O Hf O O O O Hf Hf O O Hf Hf B O O O O O Zr O O B O B B O O O B B Zr O O", "tags": "000100110111100000111011001101010000010101100100101111111100111110000000112212212121222121111221222222112111122221221122112121122211211112121112111111111111111111111", "positions_angstrom": [[3.497, 2.172, 6.346], [4.709, 10.22, 8.673], [0.591, 2.062, 8.707], [7.49, 2.641, 9.359], [2.102, 1.363, 6.356], [1.678, 7.81, 5.248], [0.718, 1.809, 10.326], [3.147, 3.782, 12.008], [9.574, 1.588, 8.364], [8.785, 0.876, 10.675], [6.738, 3.978, 9.804], [10.256, 4.982, 11.529], [5.38, 3.63, 10.646], [1.025, 2.388, 5.69], [9.637, 4.157, 6.438], [4.038, 8.484, 5.9], [7.383, 0.137, 8.315], [5.687, 0.768, 6.506], [3.415, 9.628, 12.285], [4.416, 4.61, 11.474], [10.442, 5.821, 10.135], [10.448, 8.305, 8.981], [4.691, 1.024, 9.658], [7.461, 4.99, 10.826], [1.365, 6.654, 7.628], [8.922, 6.267, 8.059], [8.354, 7.404, 10.404], [2.354, 7.82, 9.896], [2.509, 8.99, 6.006], [7.773, 5.386, 19.838], [2.26, 10.498, 5.48], [3.335, 1.108, 10.526], [4.19, 7.248, 8.276], [8.236, 1.189, 9.183], [9.948, 6.637, 5.713], [6.011, 10.142, 7.647], [7.526, 5.428, 6.019], [3.882, 7.28, 9.855], [5.747, 3.474, 6.42], [4.655, 7.488, 13.237], [4.978, 2.168, 6.96], [9.248, 5.916, 12.399], [9.658, 3.494, 11.261], [4.911, 2.234, 8.603], [9.001, 5.64, 6.567], [6.043, 9.732, 12.649], [5.216, 6.1, 6.38], [1.629, 1.094, 7.904], [9.913, 1.882, 11.332], [0.963, 3.523, 8.067], [4.79, 8.773, 12.252], [9.545, 6.971, 9.373], [6.029, 0.833, 12.342], [3.259, 0.738, 12.1], [7.93, 6.339, 11.571], [3.945, 5.8, 10.487], [4.902, 8.197, 10.723], [1.875, 1.099, 12.85], [6.573, 4.87, 8.473], [2.074, 9.091, 7.558], [7.191, 1.659, 13.064], [5.94, 0.914, 10.707], [9.786, 1.44, 12.904], [4.57, 1.384, 12.843], [8.574, 2.038, 13.85], [6.244, 4.941, 6.866], [4.938, 7.596, 6.908], [1.471, 7.997, 8.554], [6.199, 8.6, 7.18], [1.042, 6.544, 6.029], [1.518, 5.007, 5.745], [0.704, 3.779, 6.465], [9.842, 9.291, 19.434], [4.421, 2.755, 19.636], [6.161, 6.656, 21.679], [9.661, 4.133, 21.489], [6.158, 3.786, 19.431], [7.911, 5.54, 21.971], [7.907, 9.42, 23.425], [0.605, 7.616, 16.215], [6.161, 4.131, 21.487], [7.951, 2.751, 19.797], [2.661, 6.655, 21.68], [8.009, 10.453, 19.873], [4.41, 5.541, 21.971], [0.909, 0.293, 21.957], [7.914, 6.981, 23.491], [3.714, 9.732, 15.201], [9.66, 1.412, 21.671], [4.556, 8.082, 19.331], [8.382, 7.856, 19.54], [8.976, 3.624, 13.948], [6.294, 10.286, 18.067], [4.408, 9.421, 23.428], [4.411, 6.98, 23.494], [0.959, 5.27, 19.719], [6.158, 9.384, 21.475], [4.409, 4.167, 23.44], [9.661, 6.658, 21.669], [4.408, 1.725, 23.485], [9.661, 9.387, 21.473], [6.161, 8.13, 23.061], [4.568, 6.45, 17.989], [2.16, 10.234, 17.593], [2.661, 9.381, 21.474], [9.131, 3.781, 15.884], [9.603, 4.122, 19.361], [0.641, 2.285, 16.167], [1.049, 10.306, 14.745], [0.91, 5.541, 21.97], [9.661, 8.129, 23.056], [0.911, 4.167, 23.442], [0.91, 1.724, 23.488], [6.285, 2.326, 17.973], [2.661, 8.13, 23.062], [2.66, 1.408, 21.669], [0.834, 8.004, 19.146], [4.622, 1.251, 18.134], [9.661, 2.874, 23.069], [6.16, 2.874, 23.067], [2.74, 5.046, 17.623], [0.816, 1.381, 17.944], [7.909, 4.167, 23.443], [1.114, 4.894, 12.367], [2.659, 4.131, 21.486], [4.356, 5.317, 19.788], [5.731, 4.701, 17.703], [4.409, 0.292, 21.955], [0.906, 6.98, 23.491], [6.16, 1.408, 21.673], [7.933, 1.276, 18.277], [2.68, 3.867, 19.365], [7.91, 1.725, 23.489], [2.693, 9.08, 19.277], [0.974, 10.539, 19.845], [0.812, 2.811, 19.377], [9.676, 0.106, 17.88], [0.909, 9.42, 23.427], [0.935, 6.405, 17.704], [7.91, 0.294, 21.956], [0.427, 4.779, 16.478], [9.272, 2.839, 17.782], [6.451, 8.836, 19.383], [2.66, 2.874, 23.065], [3.812, 0.58, 15.409], [6.704, 7.012, 18.366], [8.459, 1.798, 15.469], [2.834, 7.641, 17.591], [9.264, 5.97, 18.232], [5.17, 5.218, 12.781], [2.109, 3.574, 16.032], [2.762, 2.386, 17.781], [4.733, 1.164, 16.172], [2.2, 4.276, 12.867], [6.83, 6.917, 12.592], [6.258, 5.264, 16.502], [1.794, 0.776, 14.183], [2.766, 1.437, 14.988], [5.384, 6.234, 16.102], [7.465, 4.839, 16.083], [5.568, 6.51, 12.93], [8.046, 6.558, 18.91], [1.981, 9.003, 15.938], [2.365, 4.195, 14.219], [4.088, 10.571, 19.715]]}, "run_times": ["melt and quench of 2 cells with the learned potential PET-MAD, 64 runs (165 atoms): 2,003 to 8,393 s each on 4 vCPUs (AMD EPYC, Intel Xeon).", "r²SCAN relaxation, 128 runs (165 atoms): 113 to 844 s each on 16 vCPUs (AMD EPYC, Intel Xeon).", "HSE06 single point, 4 runs (165 atoms): 447 to 680 s each on 16 vCPUs (AMD EPYC, Intel Xeon)."]}